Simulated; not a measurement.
{"formula": "Ru2SbTe3", "space_group": "Pm", "property": "relaxed structure and formation energy", "method": {"name": "r²SCAN", "program": "dft", "known_error": "On compounds other than oxides and halides in our tests, it missed measured formation enthalpies by 0.06 eV per atom and volumes by 1.6% on average. Its competing phases and elements may have used any of our builds. Put on one zero, their energies agreed within 0.13 meV per atom in nine of ten, but about one magnetic run in fifty ended in another state."}, "notes": ["A learned potential took the relaxation's first steps, and DFT finished it. No distortion of lower symmetry was looked for, except any that an order of spins or orbitals brings, so the crystal may be unstable against one.", "The values with spin–orbit coupling rest on a further run, with no atom moved. All the others leave it out.", "The hull is built from a list of measured and predicted phases of these elements, in the same method. Most of those were relaxed by a learned potential and then loosely by DFT, which in a few left the potential's cell as it was.", "In our tests the cohesive energies of 22 transition metals missed by 0.4 eV per atom on average, and a compound carries its elements' errors in proportion.", "The states at the Fermi level are averaged over about 0.1 eV.", "A label such as Ru1 counts that element's sites, in the structure's order.", "The formation energy is relative to hcp Ru, rhombohedral Sb and trigonal Te.", "Our list of phases has no other structure of this formula, so none was compared."], "values": {"formation_energy_eV_per_atom": -0.339, "energy_above_hull_meV_per_atom": 49, "cohesive_energy_eV_per_atom": 4.0, "band_gap_eV": 0.0, "states_at_fermi_level_per_eV_per_atom": 0.28, "unenhanced_sommerfeld_coefficient_mJ_per_K2_per_mol_of_atoms": 0.65, "density_g_per_cm3": 8.53, "volume_Å3_per_atom": 22.93, "magnetic_order": "none", "formation_energy_with_spin_orbit_eV_per_atom": -0.331, "band_gap_with_spin_orbit_eV": 0.0, "states_at_fermi_level_with_spin_orbit_per_eV_per_atom": 0.28, "dimensions_of_bonding": 3, "is_polar": true, "nearest_neighbours_Å": {"Ru–Sb": 2.62, "Ru–Te": 2.62}, "neighbours": {"Ru1": "1 Sb at 2.62 Å and 5 Te (3 at 2.64 and 2 at 2.65 Å)", "Ru2": "4 Te (2 at 2.62 and 2 at 2.65 Å) and 2 Sb at 2.67 Å [RuTe₄, with angles of 89, 91, 94 and 179°]", "Sb": "3 Ru (1 at 2.62 and 2 at 2.67 Å) and 1 Te at 2.89 Å [5 more Te at 3.64 to 3.65 Å]", "Te1": "3 Ru (1 at 2.64 and 2 at 2.65 Å) and 1 Sb at 2.89 Å", "Te2": "3 Ru (1 at 2.62 and 2 at 2.64 Å) and 1 Te at 2.95 Å", "Te3": "3 Ru (1 at 2.62 and 2 at 2.65 Å) and 1 Te at 2.95 Å"}, "shortest_distances_of_other_pairs_Å": {"Ru–Ru": 3.88, "Sb–Sb": 3.88}, "lowest_mixture_of_other_formulas": [{"formula": "RuTe2", "space_group": "Pnnm", "share_of_atoms": 0.5, "formation_energy_eV_per_atom": -0.398, "structure_is_from": "the Materials Project"}, {"formula": "RuSbTe", "space_group": "P2_1/c", "share_of_atoms": 0.5, "formation_energy_eV_per_atom": -0.379, "structure_is_from": "our own calculations"}], "energy_above_that_mixture_meV_per_atom": 49}, "structure": {"cell": {"a": 5.463, "b": 3.883, "c": 6.484, "beta": 90.48}, "sites": [["Ru", "1a", 0, 0, 0], ["Ru", "1b", 0.4953, 0.5, 0.503], ["Sb", "1a", 0.7837, 0, 0.3589], ["Te", "1a", 0.2031, 0, 0.6325], ["Te", "1b", 0.2832, 0.5, 0.1387], ["Te", "1b", 0.7119, 0.5, 0.8642]], "relaxed_in": "r²SCAN", "before_relaxation": {"source": "a calculated one from the Open Quantum Materials Database", "space_group": "Pm", "cell": {"a": 5.48, "b": 3.89, "c": 6.513, "beta": 90.48}, "sites": [["Ru", "1a", 0, 0, 0], ["Ru", "1b", 0.4948, 0.5, 0.5032], ["Sb", "1a", 0.7827, 0, 0.3584], ["Te", "1a", 0.2024, 0, 0.6332], ["Te", "1b", 0.2829, 0.5, 0.1395], ["Te", "1b", 0.7119, 0.5, 0.8639]]}}, "notes_on_the_results": {"notes": ["Through its 5 Te, Ru1 shares edges with 2 Ru, and corners with 6 Ru (Ru–Te–Ru 123 to 124°). Through its 4 Te, Ru2 shares corners with 8 Ru (Ru–Te–Ru 94 to 124°). That count leaves out Sb.", "No lower state came from starting with parallel or opposed spins."]}, "run_times": {"relaxation_and_ground_state": ["The learned potential PET-MAD, first guess at the structure, which DFT may not use (6 atoms): 10 s on 4 vCPUs (AMD EPYC).", "r²SCAN single point, 8 runs (6 atoms): from 13 s (240 k-points, light settings) to 32 s (648 k-points) on 4 vCPUs (AMD EPYC), summing to 2.6 min.", "r²SCAN single point, 4 runs (12 atoms, spin-polarised, light settings): from 14 s (120 k-points) to 18 s (128 k-points) on 16 vCPUs (AMD EPYC), summing to 63 s.", "r²SCAN relaxation (6 atoms, 280 k-points, 6 steps): 12 s on 16 vCPUs (AMD EPYC).", "r²SCAN single point with band energies (6 atoms, 300 k-points, bands at 427 k-points): 14 s on 16 vCPUs (AMD EPYC).", "r²SCAN single point with density of states (6 atoms, 144 k-points, 1,152-point k-mesh for the density of states): 8 s on 16 vCPUs (AMD EPYC).", "r²SCAN+SOC single point with density of states (6 atoms, 144 k-points, 1,152-point k-mesh for the density of states): 40 s on 16 vCPUs (AMD EPYC).", "Together these used 48 vCPU-minutes."]}}